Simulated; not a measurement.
{"formula": "Au5GeBi", "space_group": "P4/mmm", "property": "Mössbauer parameters", "of": {"nucleus": "197Au"}, "method": {"name": "r²SCAN", "program": "dft", "known_error": "Those of linear gold(I) were 11 to 38% too small, and those of square-planar gold(III) up to 1.9 mm/s off, most of all where the measured one is near zero."}, "notes": ["Spin–orbit coupling is left out, which can move the gradients at and beside Au and Bi. In our tests it moved some heavy elements' by next to nothing, and Bi's in Bi₂Se₃ by over half."], "structure": {"cell": {"a": 4.094, "c": 8.586}, "sites": [["Au", "1a", 0, 0, 0], ["Au", "4i", 0, 0.5, 0.2451], ["Ge", "1c", 0.5, 0.5, 0], ["Bi", "1b", 0, 0, 0.5]], "relaxed_in": "r²SCAN", "starting_structure": "a calculated one from the Alexandria database"}, "values": {"sites": {"Au1": {"isomer_shift_mm_per_s": null, "quadrupole_splitting_mm_per_s": -0.77, "Vzz_1e21_V_per_m2": -7.28, "asymmetry": 0, "Vzz_axis": "along c"}, "Au2": {"isomer_shift_mm_per_s": null, "quadrupole_splitting_mm_per_s": 0.79, "Vzz_1e21_V_per_m2": 7.12, "asymmetry": 0.56, "Vzz_axis": "along c"}}}, "ground_state": {"method": "r²SCAN", "program": "dft", "energy_above_hull_meV_per_atom": 147, "magnetic_order": "none"}, "notes_on_the_results": {"notes": ["The parameters are for atoms at rest. Velocities are for the γ ray of 77.3 keV. The splitting has the sign of eQVzz, for the ground level's tabulated quadrupole moment Q of +547 mb (Stone, IAEA, INDC(NDS)-0833, 2021). A site's number counts its element's sites in the structure's order.", "At Au1 the isomer shift comes out as +0.29 mm/s.", "At Au2 the isomer shift comes out as +0.98 mm/s.", "By Löwdin's projections in the DFT code, Au1's d orbitals hold 9.70 electrons, and dxy + dx²−y² − (dxz + dyz)/2 − dz² is −0.03, with z along the axis of Vzz; Au2's d orbitals hold 9.72 electrons, and dxy + dx²−y² − (dxz + dyz)/2 − dz² is +0.01, with z along the axis of Vzz. These counts move charge from anions to cations, so they compare only between sites with like neighbours, and to about 0.03 electron. A positive imbalance makes Vzz more positive, but uneven p orbitals, which aren't counted, often outweigh it.", "The isomer shift is against a source in Pt, from the density at the nucleus by a straight line that is fitted to the measured shifts of 12 sites. It misses those by nearly a fifth of their range, so the shift isn't given as a value."]}, "run_times": {"this_property": ["r²SCAN single point with electric field gradients (7 atoms, 2,700 k-points): 2.2 min on 4 vCPUs (Intel Xeon).", "r²SCAN single point with electric field gradients on a coarser k-mesh as a check (7 atoms, 1,210 k-points): 25 s on 4 vCPUs (Intel Xeon).", "r²SCAN single point (7 atoms, 576 k-points): 19 s on 4 vCPUs (AMD EPYC).", "Together these used 12 vCPU-minutes."]}}